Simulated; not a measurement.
{"formula": "CeS", "space_group": "Fm-3m", "property": "magnetic moments under pressure", "method": {"name": "r²SCAN, from cells of slightly less and more volume with the shape and atoms relaxed, at 0 K", "program": "dft", "known_error": "In our tests of r²SCAN on three strongly magnetic metals, the net moment's fall with pressure was within 12% of the measured one in two of them, but three times too small in YFe₂, and in 29 crystals whose d ln m/d ln V was 1 or more, another meta-GGA found no magnetic order in half, and typically differed by a factor of two in the rest."}, "notes": ["The remaining notes are on the crystal's structure and ground state.", "r²SCAN leaves the 4f electron of trivalent Ce at the Fermi level, which can make an insulator a metal. A partly filled 4f shell has several states in r²SCAN, and a calculation can end in one that is up to 0.1 eV per atom above the lowest.", "r²SCAN can give a metal moments that are too large, or that the real one lacks, and can choose the wrong order."], "structure": {"cell": {"a": 5.808}, "sites": [["Ce", "4a", 0, 0, 0], ["S", "4b", 0.5, 0.5, 0.5]], "relaxed_in": "r²SCAN", "starting_structure": "a measured one from the Crystallography Open Database"}, "values": {"log_moment_slope_with_log_volume": 0.76, "hydrostatic_bulk_modulus_GPa": 76.0}, "measured": ["The measured bulk modulus is 82 GPa (quoted by Vaitheeswaran et al., arXiv:cond-mat/0701778, 2007).", "Crystals usually soften as they warm, so a modulus that is measured at room temperature tends to lie below the true one at 0 K.", "Measured: bulk modulus 82 GPa.", "Measured: bulk modulus 82 GPa (powder, isothermal, static compression)."], "ground_state": {"method": "r²SCAN", "program": "dft", "energy_above_hull_meV_per_atom": 0, "magnetic_order": "antiferromagnetic"}, "notes_on_the_results": {"notes": ["With 2% less and more volume (steps of 0.02 in ln V), and the shape and atoms relaxed, in the same magnetic order, the pressure changes by +1.58 and −1.46 GPa, which is a bulk modulus of 76.0 GPa.", "The integral of the spin density's size, which is 0.59 μB per atom, changes by −1.57% when squeezed and by +1.48% when stretched, so d ln m/d ln V is 0.76."]}, "run_times": {"this_property": ["r²SCAN relaxation in a fixed cell, 5 runs (8 atoms, 432 k-points, spin-polarised, 1 step): 35 to 42 s each on 16 vCPUs (AMD EPYC), summing to 3.1 min."]}}